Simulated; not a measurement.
{"formula": "Nb4NiP", "space_group": "P4/mcc", "property": "electron–phonon coupling and superconductivity", "method": {"name": "Harmonic phonons and their coupling to the electrons by linear response in r²SCAN, without spin–orbit coupling, and then the isotropic Eliashberg equations, with an assumed μ* of 0.13, the conventional value (arXiv:cond-mat/9604124), which we take at the phonons' root mean square energy", "program": "dft", "known_error": "In our tests on 39 superconductors it gave 0.3 to 5.5 times the measured transition temperature, and typically 1.3 times, on 20 its λ was typically 1.5 times the value inferred from experiment, and a few metals that hardly superconduct, or don't, got transitions of up to 12 K."}, "notes": ["The mesh of phonons stands for a supercell 12 Å wide. The electrons' smearing of 0.4 eV, with which the phonons were calculated, can hide a weak charge-density wave. For the sums over the Fermi surface, the phonons and their coupling were interpolated onto a much denser mesh.", "Our own script gets the gap at 0 K, which is Δ and not 2Δ, from the isotropic transition by Mitrović's fit, the coherence length from that gap, and the penetration depth from λ and the plasma energy, as means over directions for a crystal without defects.", "The remaining notes are on the crystal's structure and ground state.", "A real form can lie above another if it is made at high pressure or temperature. DFT can also misrank two forms, as r²SCAN puts rutile above anatase, and hcp Co above bcc."], "caution": "Some of these results are doubtful; see the notes after them.", "values": {"electron_phonon_coupling_lambda": 0.53, "lambda_by_the_element_that_moves": {"Nb": 0.42, "Ni": 0.06, "P": 0.05}, "three_lowest_branches_share_of_lambda_percent": 15, "most_strongly_coupled_share_of_the_zone_that_gives_half_of_lambda_percent": 48, "superconducting_temperature_K": 2.0, "superconducting_temperature_at_other_mu_star_K": {"0.10": 3.2, "0.16": 1.1}, "superconducting_temperature_anisotropic_K": 2.2, "superconducting_temperature_by_mcmillans_formula_K": 2.2, "superconducting_temperature_by_allen_and_dynes_formula_K": 2.2, "superconducting_gap_meV": 0.3, "gap_spread_percent": 36, "london_penetration_depth_nm": 82, "coherence_length_nm": 120, "sommerfeld_coefficient_with_phonon_enhancement_mJ_per_K2_per_mol_of_formula_units": 16, "states_of_both_spins_at_fermi_level_per_eV_per_atom": 0.75, "plasma_energy_eV": 3.0, "root_mean_square_fermi_speed_1e6_m_per_s": 0.27, "coupling_weighted_logarithmic_mean_phonon_energy_meV": 20, "coupling_weighted_root_mean_square_phonon_energy_meV": 22, "lambda_times_mean_square_phonon_energy_meV2": 270, "phonon_energy_below_which_half_of_lambda_lies_meV": 19, "highest_phonon_energy_meV": 47}, "structure": {"cell": {"a": 6.142, "c": 4.963}, "sites": [["Nb", "8m", 0.1625, 0.3381, 0], ["Ni", "2a", 0, 0, 0.25], ["P", "2c", 0.5, 0.5, 0.25]], "relaxed_in": "r²SCAN", "starting_structure": "a calculated one from the Materials Project"}, "ground_state": {"method": "r²SCAN", "program": "dft", "energy_above_hull_meV_per_atom": 107, "magnetic_order": "none"}, "notes_on_the_results": {"notes": ["The anisotropic transition temperature is from equations that let the gap vary over the Fermi surface, and follow the density of states away from the Fermi level. At a quarter of that temperature, the middle 90% of the states at the Fermi level have gaps of 0.27 to 0.38 meV, a spread of 36% of their mean.", "With an eighth of the points on the mesh for the Fermi surface, λ comes out within 1%, and the transition within 0.1 K. The full mesh's density of states is within 3% of the converged one. The phonons' own mesh wasn't refined. At q = (0.5, 0, 0) and q = (0.5, 0, 0.5) in the reciprocal axes of the cell that is given, where a distortion would double the primitive cell, the phonons are merely interpolated, so an instability there could be missed.", "The remaining notes are on the crystal's structure and ground state.", "The crystal lies 107 meV per atom above another structure of this formula, one from our own calculations in space group P4/nbm."]}, "run_times": {"this_property": ["r²SCAN single point, 2 runs (12 atoms): 8 s (48 k-points) and 23 s (448 k-points) on 4 vCPUs (Intel Xeon).", "r²SCAN relaxation (12 atoms, 200 k-points, 2 steps): 7 s on 16 vCPUs (Intel Xeon).", "r²SCAN DFPT electron–phonon coupling with its ground state, Boltzmann resistivity and Eliashberg equations (12 atoms, 216 k-points, 8-point q-mesh, 4,096-point fine k- and q-mesh): 45 min on 60 vCPUs (Intel Xeon).", "Together these used 45 vCPU-hours."]}}